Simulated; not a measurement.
{"formula": "In2SnO5", "space_group": "Cmcm", "property": "point defect", "of": {"defect": "Sb on Sn's site"}, "method": {"name": "DD-RSH-CAM supercell at one k-point, with the atoms held where r²SCAN left them after a search in PBEsol, and corrected for its size", "program": "VASP 6.6.1, with our DFT code for the band gap and the permittivities, and pydefect 0.10.1 for the correction", "known_error": "Seventeen donors' levels were 0.19 eV from measured ones on average, but the six deeper than 0.1 eV were 0.4 off and the worst 1.7."}, "notes": ["Charges from +1 to −1 were calculated, in a supercell of 80 atoms whose images lie 10.5 Å apart. There, at one mean-value k-point, away from Γ, VASP relaxed eleven defect structures with PBEsol, and then, with r²SCAN, the best at each charge that the defect held. A relaxation stops, often at its first step in the second functional, once it is predicted to gain under 4 meV more in the first or 8 meV in the second, and that gain is counted. One that runs out of steps may have up to 50 meV left. The size correction (after Kumagai and Oba) uses a static permittivity of 8.4 to 12.8 by axis.", "VASP then ran DD-RSH-CAM on three of the defect's structures and on the perfect cell, with the atoms held. Those are the states that were stable in r²SCAN or might become so, and the hybrid hasn't tested any other charge. The valence-band top is the perfect cell's highest level, moved by r²SCAN's step from its k-point to the true top, and the gap of 4.2 eV is DD-RSH-CAM's by our DFT code. These values leave out spin–orbit coupling, which hardly changes the ground state's gap. DD-RSH-CAM's share of exact exchange falls from 100% at short range to 26% at long range, which is the inverse of the crystal's electronic permittivity, and is half way between at 0.4 Å.", "Only the nearest neighbours are listed, so longer bonds may be left out.", "The remaining notes are on the crystal's structure and ground state.", "The gap of an oxide of Zn, Cd, In or tetravalent Sn in r²SCAN is often half the real one."], "caution": "Some of these results are doubtful; see the notes after them.", "structure": {"cell": {"a": 4.019, "b": 10.726, "c": 10.5}, "sites": [["Sn", "4c", 0, 0.182, 0.25], ["In", "8f", 0, 0.1379, 0.5668], ["O", "4c", 0, 0.7451, 0.25], ["O", "8f", 0, 0.0503, 0.1158], ["O", "8f", 0, 0.2995, 0.0866]], "relaxed_in": "r²SCAN", "starting_structure": "a guess, made by putting other elements into a known structure and scaling its cell"}, "values": {"host_band_gap_eV": 4.25, "stable_charges": [1, 0], "transition_levels": [{"charges": "+1/0", "above_valence_band_eV": 4.22, "below_conduction_band_eV": 0.03, "kind": "shallow donor"}]}, "ground_state": {"method": "r²SCAN", "program": "our DFT code", "energy_above_hull_meV_per_atom": 58, "magnetic_order": "none"}, "notes_on_the_results": {"notes": ["As the Fermi level rises through the gap, the defect's charge goes from +1 to 0. (+1/0) is shallow: no deeper state of its electron was found, and a hydrogen-like model with a calculated band mass of 0.24 free-electron masses binds it by roughly 0.031 eV. No negative state was found to be stable in the gap.", "Counting from the valence-band top, the study from r²SCAN's energies, in HSE06's gap of 2.9 eV, has (+1/0) shallow, about 0.031 eV from the conduction-band bottom by a hydrogen-like model.", "At a charge of +1, it has 6 O at 1.94 to 2.05 Å, where Sn had 6 O at 1.99 to 2.13 Å.", "In DD-RSH-CAM some of the charge is in a band at a charge of 0, so that state is left out.", "At a charge of −1 the extra electrons spread widely from each of the search's usual starting structures that settled in PBEsol, whose conduction band lies too low. So four distorted starting structures were relaxed again at a k-point where that band lies 1.27 eV higher. The lowest structure that kept those electrons localised was relaxed in r²SCAN at the usual k-point, and kept them there too.", "These further numbers aren't settled. A state at a charge of 0 isn't counted, since some of the charge is in a band. If it is counted, then by DD-RSH-CAM's own states, at +1, 0 and −1, (+1/0) lies 0.27 eV inside the conduction band. The energy of so spread an electron depends on the cell. At its one k-point, the perfect crystal's lowest empty level lies 0.89 eV above the conduction-band bottom, and the electron gains up to 0.44 eV by exchange with itself.", "A shallow level's depth isn't the hybrid's own, since the model takes its mass and permittivity from the study in r²SCAN. In our tests on nine oxides of Zn, Cd or main-group metals, DD-RSH-CAM's gap was always wider than the measured one, by 0.7 eV on average. So this gap may be too wide, and levels may lie nearer one edge or both than is given."]}, "run_times": {"this_property": ["Our DFT code, r²SCAN DFPT permittivity and Born charges with their ground state (16 atoms, 80 k-points, further k-points of its own for the field's response): 47 s on 16 vCPUs (AMD EPYC).", "Our DFT code, RPA@r²SCAN dielectric matrix at one q-point with its ground state (16 atoms, 3 k-points, 944 empty bands, 150 eV screening cutoff): 15 s on 16 vCPUs (AMD EPYC).", "Our DFT code, DD-RSH-CAM single point (16 atoms, 81 k-points): 79 s on 16 vCPUs (AMD EPYC).", "Our DFT code, DD-RSH-CAM's screened stand-in single point with band energies (16 atoms, 81 k-points, bands at 3 k-points): 2.1 min on 16 vCPUs (AMD EPYC).", "Our DFT code, r²SCAN single point (16 atoms, 48 k-points): 8 s on 4 vCPUs (AMD EPYC).", "Our DFT code, HSE06 single point with band energies (16 atoms, 81 k-points, bands at 3 k-points): 2.0 min on 16 vCPUs (AMD EPYC).", "Our DFT code, r²SCAN single point with band energies (16 atoms, 96 k-points, bands at 4 k-points): 9 s on 4 vCPUs (AMD EPYC).", "Our DFT code, r²SCAN DFPT Γ-point phonons, permittivity and Born charges with their ground state (16 atoms, 80 k-points, further k-points of its own for the field's response): 72 s on 16 vCPUs (AMD EPYC).", "pydefect, finite-size charge corrections, 16 runs: 2 to 3 s each on 4 vCPUs (AMD EPYC), summing to 38 s.", "Its runs, timed or not, include those on the perfect crystal, and the semilocal search for the defect's structures."]}}